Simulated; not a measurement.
{"formula": "EuCdB5O10", "space_group": "P2_1/c", "property": "phonon spectrum", "method": {"name": "harmonic phonons by finite displacements in r²SCAN", "program": "The DFT code for the forces and phonopy 4.13 for the interpolation, with our own scripts for the force constants and sums", "known_error": "In our tests of r²SCAN on magnetic insulators, mostly with a U, the highest optical frequency at Γ, without any longitudinal shift, was typically 1% from the measured one and at worst 35% (17 crystals), and the entropy, which lacks the spins' part, up to 22% too low (4)."}, "notes": ["The force constants are from frozen waves at 8 distinct wavevectors, on a superlattice that is at least 15 Å across.", "The LO–TO splitting is from Born charges and ε∞ found by perturbation theory with PBEsol+U, on the crystal as relaxed in PBEsol+U, with a U of 8.8 eV on Eu, so the longitudinal modes and the highest frequency are less sure than the rest.", "The sums over the modes are given whether or not the crystal survives to each temperature, and leave out anharmonicity, thermal expansion and the spins' part.", "An instability between the calculated wavevectors could be missed, as could a weak one to a uniform strain.", "The Debye temperature is that of a Debye spectrum with the same mean frequency, and can lie far from the usual one, which rests on the sound waves.", "The dispersion's lines are in the reciprocal axes of the conventional cell, and run from Γ up to the wave that doubles the primitive cell. A point with * is interpolated, which is least sure for the lowest branches, and can make a real mode imaginary. At ζ = 0 the longitudinal modes have their shift for that direction. Only the lowest and the highest modes are listed, and … stands for the rest.", "Wavevectors q are in the reciprocal axes of the conventional cell.", "The remaining notes are on the crystal's structure and ground state.", "r²SCAN puts Eu's filled 4f levels too high, which narrows the gap of a compound of divalent Eu or closes it, and its volume can be 5% too small. It also binds trivalent Eu too weakly, by about 0.6 eV for each Eu atom beyond its usual error, in our test against measurement.", "Beside the open 4f shell of trivalent Ce, Eu or Yb, the gap in r²SCAN usually opens at the 4f levels, and was 4 to 8 times too narrow in our tests on five oxides.", "r²SCAN can choose the wrong magnetic order, or give one to a crystal that really has none."], "caution": "The crystal's structure or ground state is in some doubt; see the notes after the results.", "values": {"has_imaginary_modes": false, "highest_frequency_cm-1": 1437, "optical_frequencies_at_gamma_cm-1": [52, 68, 70, 80, 89, 93, 99, 101, 102, 107, 107, 111, 114, 119, 120, 120, 135, 138, 138, 143, 147, 149, 153, 162, 168, 168, 174, 180, 180, 186, 192, 196, 199, 205, 208, 213, 221, 227, 229, 230, 233, 251, 252, 252, 258, 266, 267, 267, 277, 294, 299, 300, 302, 305, 312, 319, 321, 322, 325, 333, 334, 347, 348, 350, 353, 358, 359, 367, 385, 386, 395, 404, 407, 414, 414, 422, 422, 429, 435, 441, 443, 446, 449, 449, 455, 471, 481, 490, 496, 512, 514, 515, 517, 520, 525, 532, 537, 545, 565, 567, 568, 576, 588, 597, 602, 613, 620, 624, 635, 636, 642, 648, 649, 653, 657, 664, 669, 675, 678, 691, 694, 695, 700, 700, 707, 718, 719, 729, 745, 747, 748, 751, 757, 758, 760, 787, 788, 797, 816, 843, 854, 854, 857, 857, 860, 864, 876, 881, 889, 893, 905, 907, 909, 911, 912, 931, 932, 939, 944, 946, 952, 956, 968, 968, 975, 990, 998, 1000, 1003, 1015, 1027, 1040, 1050, 1052, 1053, 1060, 1069, 1083, 1086, 1089, 1094, 1099, 1106, 1114, 1116, 1294, 1296, 1302, 1308, 1317, 1321, 1328, 1329, 1355, 1359, 1360, 1363, 1384, 1389, 1401, 1437], "frequencies_at_zone_boundary_cm-1": {"q = (0, 1/2, 0)": [52, 52, 78, 78, 79, 79, 88, 88, 93, 93, 97, 97, 114, 114, 117, 117, 119, 119, 125, 125, 138, 138, 148, 148, 158, 158, 166, 166, 171, 171, 180, 180, 192, 192, 194, 194, 213, 213, 218, 218, 221, 221, 228, 228, 238, 238, 250, 250, 257, 257, 279, 279, 285, 285, 303, 303, 310, 310, 321, 321, 329, 329, 339, 339, 347, 347, 353, 353, 360, 360, 374, 374, 388, 388, 412, 412, 412, 412, 423, 423, 432, 432, 440, 440, 446, 446, 455, 455, 475, 475, 501, 501, 508, 508, 514, 514, 529, 529, 537, 537, 549, 549, 568, 568, 588, 588, 594, 594, 616, 616, 628, 628, 640, 640, 646, 646, 663, 663, 670, 670, 675, 675, 694, 694, 700, 700, 705, 705, 720, 720, 735, 735, 747, 747, 751, 751, 760, 760, 790, 790, 805, 805, 850, 850, 854, 854, 865, 865, 872, 872, 889, 889, 896, 896, 904, 904, 913, 913, 931, 931, 941, 941, 954, 954, 971, 971, 981, 981, 990, 990, 1005, 1005, 1023, 1023, 1040, 1040, 1055, 1055, 1069, 1069, 1081, 1081, 1093, 1093, 1109, 1109, 1123, 1123, 1300, 1300, 1306, 1306, 1328, 1328, 1335, 1335, 1353, 1353, 1366, 1366, 1387, 1387, 1418, 1418], "q = (0, 0, 1/2)": [54, 54, 61, 61, 78, 78, 83, 83, 97, 97, 99, 99, 111, 111, 114, 114, 121, 121, 124, 124, 131, 131, 140, 140, 154, 154, 165, 165, 176, 176, 180, 180, 192, 192, 193, 193, 212, 212, 221, 221, 224, 224, 228, 228, 240, 240, 264, 264, 270, 270, 277, 277, 290, 290, 300, 300, 308, 308, 311, 311, 335, 335, 337, 337, 345, 345, 351, 351, 363, 363, 378, 378, 388, 388, 409, 409, 417, 417, 423, 423, 429, 429, 443, 443, 451, 451, 452, 452, 478, 478, 498, 498, 505, 505, 512, 512, 525, 525, 535, 535, 554, 554, 563, 563, 586, 586, 599, 599, 608, 608, 635, 635, 641, 641, 656, 656, 659, 659, 665, 665, 689, 689, 691, 691, 693, 693, 702, 702, 711, 711, 741, 741, 749, 749, 754, 754, 760, 760, 770, 770, 824, 824, 850, 850, 855, 855, 857, 857, 870, 870, 893, 893, 898, 898, 905, 905, 923, 923, 932, 932, 940, 940, 954, 954, 959, 959, 976, 976, 988, 988, 1003, 1003, 1027, 1027, 1042, 1042, 1053, 1053, 1072, 1072, 1087, 1087, 1089, 1089, 1109, 1109, 1128, 1128, 1297, 1297, 1305, 1305, 1314, 1314, 1333, 1333, 1359, 1359, 1375, 1375, 1390, 1390, 1431, 1431], "q = (1/2, 0, 0)": [56, 57, 61, 73, 74, 80, 90, 91, 91, 92, 94, 101, 107, 108, 116, 116, 120, 123, 128, 128, 130, 138, 139, 146, 149, 152, 168, 169, 171, 175, 187, 190, 192, 195, 202, 203, 207, 208, 211, 212, 221, 224, 237, 240, 244, 248, 250, 258, 264, 264, 272, 278, 283, 284, 297, 304, 305, 308, 308, 317, 328, 330, 335, 340, 341, 347, 351, 357, 366, 367, 367, 369, 378, 393, 406, 410, 411, 420, 422, 426, 429, 431, 443, 444, 446, 450, 453, 456, 473, 487, 498, 498, 507, 508, 509, 518, 518, 531, 533, 536, 542, 568, 570, 570, 575, 594, 602, 604, 613, 624, 625, 629, 638, 643, 650, 653, 657, 657, 661, 664, 672, 673, 691, 696, 697, 698, 707, 708, 709, 719, 727, 746, 746, 749, 754, 755, 758, 771, 786, 788, 801, 817, 847, 849, 854, 854, 859, 860, 861, 877, 884, 885, 900, 901, 907, 907, 908, 917, 932, 941, 945, 945, 948, 954, 960, 967, 982, 983, 984, 992, 998, 999, 1030, 1039, 1040, 1046, 1053, 1068, 1068, 1069, 1080, 1089, 1090, 1091, 1092, 1108, 1110, 1167, 1294, 1296, 1302, 1313, 1314, 1314, 1315, 1343, 1360, 1362, 1364, 1386, 1397, 1407, 1409, 1418], "q = (1/2, 0, 1/2)": [56, 56, 62, 62, 79, 79, 84, 84, 92, 92, 102, 102, 105, 105, 109, 109, 112, 112, 128, 128, 139, 139, 141, 141, 156, 156, 166, 166, 174, 174, 187, 187, 189, 189, 203, 203, 208, 208, 217, 217, 226, 226, 231, 231, 247, 247, 260, 260, 260, 260, 277, 277, 287, 287, 302, 302, 307, 307, 322, 322, 326, 326, 332, 332, 345, 345, 355, 355, 361, 361, 369, 369, 386, 386, 406, 406, 415, 415, 427, 427, 431, 431, 442, 442, 448, 448, 453, 453, 477, 477, 498, 498, 510, 510, 519, 519, 529, 529, 532, 532, 553, 553, 564, 564, 587, 587, 600, 600, 609, 609, 632, 632, 644, 644, 656, 656, 660, 660, 666, 666, 679, 679, 689, 689, 694, 694, 703, 703, 716, 716, 740, 740, 749, 749, 755, 755, 758, 758, 771, 771, 825, 825, 847, 847, 855, 855, 859, 859, 877, 877, 890, 890, 893, 893, 906, 906, 922, 922, 927, 927, 944, 944, 954, 954, 964, 964, 976, 976, 995, 995, 1002, 1002, 1030, 1030, 1043, 1043, 1052, 1052, 1068, 1068, 1087, 1087, 1092, 1092, 1108, 1108, 1134, 1134, 1293, 1293, 1308, 1308, 1318, 1318, 1329, 1329, 1356, 1356, 1374, 1374, 1386, 1386, 1423, 1423], "q = (1/2, 1/2, 0)": [64, 64, 77, 77, 84, 84, 86, 86, 92, 92, 99, 99, 105, 105, 109, 109, 120, 120, 132, 132, 140, 140, 141, 141, 153, 153, 173, 173, 177, 177, 180, 180, 186, 186, 199, 199, 207, 207, 210, 210, 220, 220, 227, 227, 241, 241, 251, 251, 262, 262, 283, 283, 292, 292, 295, 295, 305, 305, 322, 322, 329, 329, 337, 337, 350, 350, 360, 360, 365, 365, 375, 375, 382, 382, 402, 402, 417, 417, 421, 421, 430, 430, 437, 437, 447, 447, 461, 461, 472, 472, 501, 501, 508, 508, 511, 511, 529, 529, 539, 539, 550, 550, 569, 569, 590, 590, 598, 598, 616, 616, 626, 626, 640, 640, 645, 645, 664, 664, 666, 666, 674, 674, 691, 691, 698, 698, 709, 709, 721, 721, 730, 730, 750, 750, 755, 755, 761, 761, 792, 792, 808, 808, 849, 849, 856, 856, 861, 861, 873, 873, 881, 881, 893, 893, 907, 907, 914, 914, 929, 929, 944, 944, 955, 955, 961, 961, 985, 985, 986, 986, 999, 999, 1034, 1034, 1048, 1048, 1061, 1061, 1067, 1067, 1082, 1082, 1091, 1091, 1094, 1094, 1138, 1138, 1297, 1297, 1303, 1303, 1315, 1315, 1338, 1338, 1354, 1354, 1384, 1384, 1395, 1395, 1408, 1408], "q = (0, 1/2, 1/2)": [68, 68, 76, 76, 83, 83, 90, 90, 92, 92, 105, 105, 108, 108, 111, 111, 124, 124, 128, 128, 141, 141, 142, 142, 156, 156, 170, 170, 180, 180, 184, 184, 186, 186, 194, 194, 199, 199, 212, 212, 226, 226, 229, 229, 236, 236, 254, 254, 268, 268, 272, 272, 291, 291, 294, 294, 306, 306, 319, 319, 331, 331, 334, 334, 352, 352, 356, 356, 362, 362, 377, 377, 382, 382, 403, 403, 424, 424, 425, 425, 432, 432, 442, 442, 444, 444, 452, 452, 476, 476, 498, 498, 510, 510, 513, 513, 528, 528, 538, 538, 550, 550, 568, 568, 588, 588, 595, 595, 607, 607, 624, 624, 644, 644, 663, 663, 664, 664, 671, 671, 676, 676, 691, 691, 696, 696, 700, 700, 722, 722, 736, 736, 748, 748, 751, 751, 764, 764, 766, 766, 837, 837, 841, 841, 855, 855, 858, 858, 874, 874, 882, 882, 898, 898, 899, 899, 924, 924, 929, 929, 944, 944, 948, 948, 967, 967, 970, 970, 996, 996, 1000, 1000, 1033, 1033, 1038, 1038, 1062, 1062, 1068, 1068, 1086, 1086, 1093, 1093, 1098, 1098, 1131, 1131, 1298, 1298, 1302, 1302, 1325, 1325, 1332, 1332, 1355, 1355, 1375, 1375, 1395, 1395, 1414, 1414], "q = (1/2, 1/2, 1/2)": [70, 70, 73, 73, 82, 82, 83, 83, 93, 93, 94, 94, 99, 99, 106, 106, 121, 121, 130, 130, 140, 140, 150, 150, 155, 155, 170, 170, 176, 176, 178, 178, 180, 180, 194, 194, 199, 199, 220, 220, 223, 223, 231, 231, 236, 236, 260, 260, 263, 263, 278, 278, 287, 287, 297, 297, 313, 313, 325, 325, 330, 330, 341, 341, 349, 349, 351, 351, 370, 370, 374, 374, 380, 380, 403, 403, 416, 416, 422, 422, 428, 428, 437, 437, 448, 448, 460, 460, 476, 476, 496, 496, 509, 509, 512, 512, 530, 530, 539, 539, 552, 552, 567, 567, 589, 589, 595, 595, 608, 608, 624, 624, 643, 643, 660, 660, 664, 664, 669, 669, 680, 680, 686, 686, 697, 697, 707, 707, 721, 721, 731, 731, 748, 748, 749, 749, 763, 763, 771, 771, 837, 837, 838, 838, 855, 855, 859, 859, 878, 878, 886, 886, 894, 894, 900, 900, 922, 922, 926, 926, 944, 944, 951, 951, 969, 969, 979, 979, 991, 991, 997, 997, 1036, 1036, 1042, 1042, 1057, 1057, 1069, 1069, 1077, 1077, 1090, 1090, 1112, 1112, 1124, 1124, 1300, 1300, 1306, 1306, 1315, 1315, 1336, 1336, 1355, 1355, 1375, 1375, 1389, 1389, 1416, 1416]}, "dispersion_cm-1": {"(ζ, 0, 0)": {"ζ = 0": [0, 0, 0, 52, 68, 70, 80, 89, 93, 99, 102, 102, 107, 109, 111, 114, 119, "…", 1384, 1389, 1401, 1423, 1437], "ζ = 1/4*": [36, 51, 57, 70, 70, 75, 84, 85, 96, 97, 102, 103, 105, 107, 110, "…", 1387, 1388, 1404, 1419, 1427], "ζ = 1/2": [56, 57, 61, 73, 74, 80, 90, 91, 91, 92, 94, 101, 107, 108, 116, "…", 1386, 1397, 1407, 1409, 1418]}, "(0, ζ, 0)": {"ζ = 0": [0, 0, 0, 52, 68, 77, 80, 90, 93, 99, 101, 105, 107, 107, 111, 115, 119, "…", 1371, 1384, 1389, 1401, 1437], "ζ = 1/4*": [33, 45, 58, 68, 70, 78, 85, 89, 93, 95, 101, 102, 103, 110, 113, "…", 1368, 1385, 1389, 1406, 1431], "ζ = 1/2": [52, 52, 78, 78, 79, 79, 88, 88, 93, 93, 97, 97, 114, 114, 117, 117, 119, 119, 125, 125, 138, 138, 148, 148, 158, 158, 166, 166, 171, 171, "…", 1335, 1335, 1353, 1353, 1366, 1366, 1387, 1387, 1418, 1418]}, "(0, 0, ζ)": {"ζ = 0": [0, 0, 0, 52, 68, 70, 80, 89, 93, 99, 101, 102, 107, 110, 111, 114, 119, "…", 1384, 1389, 1393, 1431, 1437], "ζ = 1/4*": [31, 34, 56, 57, 70, 75, 78, 87, 92, 97, 101, 102, 109, 110, 110, "…", 1384, 1386, 1393, 1431, 1435], "ζ = 1/2": [54, 54, 61, 61, 78, 78, 83, 83, 97, 97, 99, 99, 111, 111, 114, 114, 121, 121, 124, 124, 131, 131, 140, 140, 154, 154, 165, 165, 176, 176, "…", 1333, 1333, 1359, 1359, 1375, 1375, 1390, 1390, 1431, 1431]}}, "density_of_states": {"bin_width_cm-1": 100, "percent_of_modes": [5, 12, 10, 9, 9, 8, 9, 7, 7, 8, 7, 2, 1, 6, 1]}, "mean_frequency_cm-1": 602, "mean_frequency_by_element_cm-1": {"Eu": 123, "Cd": 137, "B": 867, "O": 565}, "debye_temperature_of_the_mean_frequency_K": 1156, "widest_gap_cm-1": 126, "branch_groups": [{"branches": 88, "range_cm-1": [0, 461], "kinetic_energy_percent": {"O": 63, "Eu": 14, "Cd": 14}}, {"branches": 100, "range_cm-1": [468, 1167], "kinetic_energy_percent": {"O": 60, "B": 40}}, {"branches": 16, "range_cm-1": [1293, 1437], "kinetic_energy_percent": {"B": 73, "O": 27}}], "zero_point_energy_meV_per_atom": 112.0, "vibrational_free_energy_meV_per_atom": {"50 K": 112, "100 K": 111, "200 K": 105, "298 K": 95, "600 K": 35, "1000 K": -93}, "vibrational_entropy_J_per_K_mol_atoms": {"50 K": 0.9, "100 K": 3.1, "200 K": 8.1, "298 K": 12.8, "600 K": 24.9, "1000 K": 36.0}, "isochoric_heat_capacity_J_per_K_mol_atoms": {"50 K": 1.9, "100 K": 4.9, "200 K": 9.9, "298 K": 13.9, "600 K": 20.3, "1000 K": 23.0}, "isochoric_specific_heat_at_298_K_J_per_g_K": 0.492, "mean_on_site_force_constant_N_per_m": {"Eu": 182, "Cd": 167, "B": 554, "O": 391}, "rms_displacement_along_one_axis_at_298_K_Å": {"Eu": 0.074, "Cd": 0.079, "B": 0.07, "O": 0.078}, "rms_displacement_along_one_axis_at_0_K_Å": {"Eu": 0.033, "Cd": 0.037, "B": 0.05, "O": 0.053}, "rms_displacement_by_axis_at_298_K_Å": {"Eu": {"a": 0.072, "b": 0.078, "c": 0.072}, "Cd": {"a": 0.091, "b": 0.069, "c": 0.08}, "B": {"a": 0.073, "b": 0.068, "c": 0.073}, "O": {"a": 0.081, "b": 0.077, "c": 0.082}}}, "structure": {"cell": {"a": 8.64, "b": 7.885, "c": 12.693, "beta": 131.22}, "sites": [["Eu", "4e", 0.0409, 0.1786, 0.2378], ["Cd", "4e", 0.4735, 0.5938, 0.8718], ["B", "4e", 0.0783, 0.6752, 0.5956], ["B", "4e", 0.1446, 0.6066, 0.9903], ["B", "4e", 0.2788, 0.0286, 0.0572], ["B", "4e", 0.3329, 0.5738, 0.2491], ["B", "4e", 0.4683, 0.1767, 0.9051], ["O", "4e", 0.0199, 0.7337, 0.9737], ["O", "4e", 0.1002, 0.1114, 0.9249], ["O", "4e", 0.1237, 0.5623, 0.8783], ["O", "4e", 0.1863, 0.7062, 0.2187], ["O", "4e", 0.2215, 0.535, 0.6376], ["O", "4e", 0.2898, 0.5335, 0.1182], ["O", "4e", 0.3059, 0.0813, 0.7977], ["O", "4e", 0.3329, 0.62, 0.5118], ["O", "4e", 0.4114, 0.1683, 0.4192], ["O", "4e", 0.4574, 0.1384, 0.1467]], "relaxed_in": "r²SCAN", "starting_structure": "a measured one from the Crystallography Open Database"}, "ground_state": {"method": "r²SCAN", "program": "dft", "energy_above_hull_meV_per_atom": 0, "magnetic_order": "ferromagnetic", "kind_of_order_is_decided_in_this_method": false}, "notes_on_the_results": {"notes": ["The optical frequencies at Γ are without the shift of the longitudinal modes, which takes none above the highest.", "The zone's boundary is listed only where a wave doubles the cell. The softest mode there has 34% of its kinetic energy on Cd, 33% on Eu and 27% on O. Cd moves furthest.", "The forces are those of its calculated ferromagnetic order at 0 K.", "The remaining notes are on the crystal's structure and ground state.", "Its Eu has a moment of about 6 μB, which marks it as trivalent, or nearly so. The real trivalent ion has no moment in its ground state, since its orbital moment, which is left out here, cancels its spin. r²SCAN also puts its one empty majority-spin 4f level at or just above the Fermi level, which closes any real gap or makes it far too narrow.", "The magnetic order is undecided, since the lowest states are too close to rank with confidence."]}, "run_times": {"this_property": ["r²SCAN single point, 461 runs (spin-polarised): from 2.0 min (68 atoms, 96 k-points) to 23 min (136 atoms, 48 k-points) on 16 vCPUs, summing to 54 h.", "PBEsol+U single point, 3 runs (68 atoms, spin-polarised): from 19 s (3×3×3 k-mesh) to 84 s (75 k-points) on 16 vCPUs (AMD EPYC), summing to 2.1 min.", "PBEsol+U search for the lowest filling of the orbitals (68 atoms, 4 k-points, spin-polarised, light settings): 2.7 min on 16 vCPUs (AMD EPYC).", "PBEsol+U relaxation (68 atoms, 3×3×3 k-mesh, spin-polarised, 7 steps): 54 s on 16 vCPUs (AMD EPYC).", "PBEsol+U single point with band energies, 3 runs (68 atoms, 75 k-points, spin-polarised): from 42 s (bands at 8 k-points) to 1.8 min (bands at 69 k-points) on 16 vCPUs (AMD EPYC), summing to 3.5 min.", "PBEsol+U DFPT permittivity and Born charges with their ground state (68 atoms, 24 k-points, 96-point k-mesh for the field's response in a reduced basis, spin-polarised): 16 min on 32 vCPUs (Intel Xeon).", "phonopy, phonon spectrum and thermal properties from given force constants (68 atoms): 21 s on 4 vCPUs (AMD EPYC).", "phonopy, phonon density of states from given force constants (68 atoms): 6 s on 4 vCPUs (AMD EPYC).", "phonopy, phonon dispersion from given force constants (68 atoms): 5 s on 4 vCPUs (AMD EPYC).", "Together these used 870 vCPU-hours."]}}